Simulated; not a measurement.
{"formula": "BaPd(PO4)2", "space_group": "C2/m", "property": "point defect", "of": {"defect": "Pd vacancy"}, "method": {"name": "r²SCAN supercell at one k-point, searched from several starting structures in PBEsol, corrected for its size, and set against HSE06's band edges", "program": "VASP 6.6.1, with our DFT code for the band edges and the permittivity, and pydefect 0.10.1 for the correction"}, "notes": ["Charges from +2 to −4 were calculated, in a supercell of 96 atoms whose images lie 10.6 Å apart. There, at one mean-value k-point, away from Γ, VASP relaxed 49 defect structures with PBEsol, and then, with r²SCAN, the best at each charge that the defect held. A relaxation stops, often at its first step in the second functional, once it is predicted to gain under 4 meV more in the first or 8 meV in the second, and that gain is counted. One that runs out of steps may have up to 50 meV left. The size correction (after Kumagai and Oba) uses a static permittivity of 7.2 to 12.8 by axis.", "The remaining notes are on the crystal's structure and ground state.", "In our tests on compounds of Rh, Ir, Pd, Pt or Au with oxygen or a halogen, the gap in r²SCAN was typically 30 to 50% narrower than HSE06's, which may itself be too wide."], "caution": "Some of these results are doubtful; see the notes after them.", "structure": {"cell": {"a": 7.972, "b": 5.216, "c": 7.779, "beta": 95.59}, "sites": [["Ba", "2a", 0, 0, 0], ["Pd", "2c", 0, 0, 0.5], ["P", "4i", 0.3747, 0, 0.6963], ["O", "4i", 0.2471, 0, 0.5371], ["O", "4i", 0.3152, 0, 0.8753], ["O", "8j", 0.0098, 0.2577, 0.3118]], "relaxed_in": "r²SCAN", "starting_structure": "a calculated one from the Open Quantum Materials Database"}, "values": {"host_band_gap_eV": 2.6, "stable_charges": null, "transition_levels": [{"charges": "0/-1", "above_valence_band_eV": null, "below_conduction_band_eV": null}, {"charges": "-1/-2", "above_valence_band_eV": null, "below_conduction_band_eV": null}, {"charges": "-2/-3", "above_valence_band_eV": 2.5, "below_conduction_band_eV": 0.1}], "formation_energy_with_fermi_level_at_valence_band_top_eV": {"+1": 6.4, "0": 5.97, "-1": null, "-2": 9.12, "-3": 11.62, "-4": 14.36}, "formation_energy_with_fermi_level_in_mid_gap_eV": null, "growth_for_these_energies": {"chemical_potentials_from_elements_at_0_K_eV": {"Pd": -1.42}, "in_equilibrium_with": ["solid BaPdP₂O₇ from the Materials Project", "solid BaP₂O₆ from the Materials Project"]}, "opposite_growth": {"chemical_potentials_from_elements_at_0_K_eV": {"Pd": -1.33}, "in_equilibrium_with": ["solid BaPdP₂O₇ from the Materials Project", "solid PdO₂ (structure by analogy)"], "adds_to_formation_energy_eV": 0.09}, "unpaired_electrons": {"0": 2, "-1": 1, "-2": 2, "-3": 1}}, "ground_state": {"method": "r²SCAN", "program": "our DFT code", "energy_above_hull_meV_per_atom": 2, "magnetic_order": "none"}, "notes_on_the_results": {"notes": ["Aligned by the mean electrostatic potential, HSE06's valence-band top lies 1.03 eV below r²SCAN's, and its conduction-band bottom 0.32 eV above r²SCAN's, whose gap is 1.25 eV with the supercell's settings. Unless it is said below, a deep level stays put while those edges move, so its depth changes by that edge's shift.", "No positive state was found to be stable in the gap (though the crossing (+1/0) lies only 0.43 eV inside the valence band).", "At a charge of −3, with one unpaired electron and 51% of the atoms' spin on two O, its 6 nearest O (at first 1.96 to 1.99 Å away) move by up to 0.4 Å outwards and 0.1 Å inwards. At a charge of −2, with two unpaired electrons and 57% of the atoms' spin on two O, its 6 nearest O (at first 1.96 to 1.99 Å away) move by up to 0.3 Å outwards. At a charge of 0, with two unpaired electrons and 73% of the atoms' spin on four O, its 6 nearest O (at first 1.96 to 1.99 Å away) move by up to 0.2 Å outwards and 0.3 Å inwards, and two O have formed a bond of 1.47 Å.", "By these energies the crystal can't form from O₂ at 1000 K and 1 bar (−1.10 eV for O), so the growth that needs the least of that gas is taken, whether or not it is the best.", "The following capture's numbers are only for information, and aren't settled, since the energy of one of its two charges isn't. At a charge of −2 the defect can capture a hole from the valence-band top, which frees 1.47 eV. Its luminescence isn't settled, since with the atoms held the charge of −1 came out below its relaxed state, so these numbers are only for information. The relaxation is −0.07 eV within the cell, and 0.18 eV with the correction for its size, which would put the emission's peak at 1.28 eV. This capture is at the level (−1/−2), 1.47 eV above the valence-band top and 1.14 eV below the conduction-band bottom. That isn't among the levels above, since the state at a charge of −1 misses being stable by 0.11 eV where it comes nearest. In that state, with one unpaired electron and 67% of the atoms' spin on four O, its 6 nearest O (at first 1.96 to 1.99 Å away) move by up to 0.2 Å outwards and 0.3 Å inwards, and two O have formed a bond of 1.47 Å.", "At a charge of −2 at least one starting structure didn't settle, or rearranged the whole cell, and is left out. At a charge of −2 or above, the vacancy's holes can bond the anions around it in many ways. So further starting structures brought those anions together, or moved one towards the empty site. The most promising new structures, if any, were also relaxed in r²SCAN, and count where it finds them clearly lower. A still lower one isn't ruled out. That near the conduction-band bottom, and at so high a charge, (−2/−3) may not lie in the gap at all, given the error of the correction for the cell's size. Not every starting structure settled in the search for a distortion that traps a hole at a charge of −4, so a lower state at a charge of −3 may have been missed.", "These further numbers aren't settled. At a charge of −3 the search for a trapped hole found one that is bound by 2.43 eV, but its level reached the gap's other edge, where this method can't follow it.", "At a charge of −1 the search missed a lower structure, that of the next charge, so its energy and levels aren't settled. That charge may be the lowest in mid-gap, so the energy there isn't settled. With the Fermi level at the conduction-band bottom, Ba on Pd's site and a distant vacancy of Ba together cost 1.2 eV less, so there this vacancy may turn into such a pair. The closed shell at a charge of −4 didn't come out stable, but may be, since in r²SCAN the size correction and the valence-band top's move to HSE06's come to over two thirds of its level's height.", "These numbers aren't settled, and are only for information. The charges that came out stable are 0, −2 and −3. With the Fermi level at the valence-band top, the formation energy came out at 7.65 eV at a charge of −1. Counted from the valence-band top, the runs put the level (0/−2) at 1.58 eV. In mid-gap the formation energy came out at 5.97 eV.", "With the Fermi level at the valence-band top, the formation energy is 7.89 eV at a charge of +2. By these runs that charge is never stable, and in a larger cell the defect may not keep it.", "At a charge of −4, where it isn't stable, the last carriers may be the band's own, which only so small a cell holds near the defect. The size correction reaches 3.9 eV, so the energy at a charge of −3 and −4 is less sure. The level (−2/−3) lies inside r²SCAN's own conduction band, and would leave the gap if it moved with that edge to HSE06's. By this method, the last electron at a charge of −3 is bound hardly more deeply, if at all, than one that traps itself in the perfect crystal, which gains 0.48 eV with its self-interaction avoided. So it may belong or pass to the host, and that charge may not be stable. Each charge's spin was chosen at a k-point that splits degenerate levels, and in PBEsol unless another came close there, so a higher one may be the true one. In such a compound of Pd, HSE06's gap may be too wide as well as too narrow, and the levels' depths err with it. The edges' error also passes into the formation energies of charged states, and of those with a shallow or localised carrier."], "on_the_method": {"known_error": "This sort of defect wasn't checked systematically, but donors' levels deeper than 0.1 eV were 0.4 eV from measured ones on average, and anion vacancies' 0.6 eV; formation energies were 0.5 eV off for Schottky and Frenkel pairs, nearly all in halides, and a like calculation of neutral oxygen vacancies was 0.8 eV off."}}, "run_times": {"this_property": ["Our DFT code, r²SCAN single point (12 atoms, 64 k-points): 9 s on 4 vCPUs (Intel Xeon).", "Our DFT code, HSE06 single point with band energies (12 atoms, 108 k-points, bands at 9 k-points): 4.3 min on 16 vCPUs (Intel Xeon).", "Our DFT code, r²SCAN single point with band energies (12 atoms, 108 k-points, bands at 4 k-points): 15 s on 4 vCPUs (Intel Xeon).", "Our DFT code, r²SCAN DFPT Γ-point phonons, permittivity and Born charges with their ground state (12 atoms, 96 k-points, further k-points of its own for the field's response): 31 s on 16 vCPUs (Intel Xeon).", "pydefect, finite-size charge corrections, 49 runs: 2 to 6 s each on 4 vCPUs, summing to 2.3 min.", "Its runs, timed or not, include those on the perfect crystal, and any on an element, but not those behind its hull of competing phases."]}}